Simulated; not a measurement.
{"formula": "NdScSi", "space_group": "I4/mmm", "property": "pair of antisites", "of": {"defect": "Nd and Sc on each other's sites", "charge": 0}, "method": {"name": "r²SCAN supercell, relaxed in a fixed cell", "program": "our DFT code", "known_error": "It wasn't checked against measurement; in our tests larger cells changed it by up to 0.52 eV, and may change it by more where the two atoms aren't neighbours or leave their sites."}, "notes": ["Two nearby atoms of unlike elements, from among Nd, Sc and Si, were exchanged in a ferromagnetic supercell of 54 atoms that repeats every 12.1 Å, and all atoms were relaxed in the fixed cell.", "The remaining notes are on the crystal's structure and ground state.", "Nd is calculated as trivalent, with its 4f electrons held in the core, so their moment and levels are left out. Its PAW file is pslibrary's, regenerated with an added f projector that was set by agreement with VASP.", "r²SCAN can give a metal moments that are too large, or that the real one lacks, and can choose the wrong order."], "values": {"energy_to_exchange_two_nearby_atoms_eV": 1.42}, "structure": {"cell": {"a": 4.295, "c": 15.926}, "sites": [["Nd", "4e", 0, 0, 0.1775], ["Sc", "4c", 0, 0.5, 0], ["Si", "4e", 0, 0, 0.379]], "relaxed_in": "r²SCAN", "starting_structure": "a calculated one from the Materials Project"}, "ground_state": {"method": "r²SCAN", "program": "our DFT code", "energy_above_hull_meV_per_atom": 0, "magnetic_order_without_4f_moments": "ferromagnetic"}, "notes_on_the_results": {"notes": ["The cheapest pair that stays exchanged is Nd–Sc (3.55 Å), whose exchange takes 1.42 eV.", "The mean distance to the atoms that were nearest to each site goes from 3.18 to 3.14 Å with Sc on Nd's site (5 Si) and from 2.96 to 3.03 Å with Nd on Sc's site (4 Sc and 4 Si).", "The exchanged atoms' moments: Sc +0.4 μB, against +0.2 on its own site. Each is counted in a sphere whose size follows the atom's shortest bond, so part of a change can come from that. It changes the crystal's net moment by −0.55 μB.", "A learned potential (PET-OMat) gave DFT its first guesses, and found no other low minimum by pushing the atoms around this pair, leaving aside any in which it goes back. Also relaxed: Nd–Si (5.64 Å) from a pushed guess, 4.60 eV higher; Nd–Si (5.36 Å) from its first guess, 4.74 eV higher; Nd–Si (5.36 Å) from a pushed guess, 4.79 eV higher; Nd–Si (5.64 Å) from its first guess, 4.80 eV higher. Part of that comparison is only on the relaxation's coarser k-points. Nd–Si (3.21 Å) and Nd–Si (3.17 Å) don't count, since on relaxing one of the two atoms goes back to its own site. A further pair was relaxed only with that potential, which puts Sc–Si (2.89 Å) higher, though it can misrank them."]}, "run_times": {"this_property": ["The learned potential PET-OMat, relaxations of a supercell with an antisite pair, 2 runs (54 atoms): 35 s (4 defect positions) and 48 s (2 defect positions) on 16 vCPUs (AMD EPYC).", "Our DFT code, r²SCAN relaxation in a fixed cell, 9 runs (54 atoms, 16 k-points, spin-polarised): from 89 s (4 steps) to 6.6 min (16 steps) on 16 vCPUs (AMD EPYC), summing to 27 min.", "Our DFT code, r²SCAN single point, 4 runs (spin-polarised): from 15 s (6 atoms, 1,125 k-points) to 9.0 min (54 atoms, 5×5×5 k-mesh) on 16 vCPUs (AMD EPYC), summing to 12 min.", "Our DFT code, r²SCAN single point (6 atoms, 144 k-points, spin-polarised): 14 s on 4 vCPUs (AMD EPYC).", "Our DFT code, r²SCAN single point (54 atoms, 5×5×5 k-mesh, spin-polarised): 8.2 min on 32 vCPUs (AMD EPYC).", "Together these used 15 vCPU-hours.", "Its runs, timed or not, include those on the perfect crystal."]}}